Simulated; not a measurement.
{"formula": "Sr2TmRuO6", "space_group": "P2_1/c", "property": "magnetic ground state among collinear orders", "method": {"name": "r²SCAN", "program": "our DFT code", "known_error": "On insulators without a U in our tests, it told rightly whether a magnet has a net moment or is an antiferromagnet in 124 of 135, missed measured ordered moments by 0.4 μB on average, and gave an order to 9 of 22 that really have none. Its competing phases and elements may have used one too. Put on one zero, their energies agreed within 0.13 meV per atom in nine of ten, but about one magnetic run in fifty ended in another state."}, "notes": ["The moments are spins alone, and a site's is that within a sphere whose radius is about 0.4 of its atom's shortest bond. That holds only a third to three quarters of a 4d or 5d ion's spin.", "A label such as O1 counts that element's sites, in the structure's order.", "Tm is calculated as trivalent, with its 4f electrons held in the core, so their moment and levels are left out. Its PAW file is pslibrary's, regenerated with an added f projector that was set by agreement with VASP.", "Tm's empty 4f level may really lie below the conduction band, and narrow the gap."], "caution": "Some of these results are doubtful; see the notes after them.", "values": {"magnetic_order_without_4f_moments": "antiferromagnetic", "kind_of_order_is_decided_in_this_method": true, "net_moment_without_4f_moments_μB_per_formula_unit": 0.0, "site_moments_without_4f_moments_μB": {"Ru": [1.59, -1.59], "O1": [0.1, -0.1], "O2": [0.11, -0.11], "O3": [0.1, -0.1]}, "list_of_orders": [{"order": "the ground state's order (spins opposed in 2/3 of the Ru–Ru pairs at 5.74 Å)", "energy_meV_per_magnetic_atom": -41}, {"order": "spins opposed in half of the Ru–Ru pairs at 5.74 Å", "energy_meV_per_magnetic_atom": -34}, {"order": "spins opposed in 1/3 of the Ru–Ru pairs at 5.74 Å", "energy_meV_per_magnetic_atom": -22}, {"order": "parallel spins", "energy_meV_per_magnetic_atom": 0}]}, "structure": {"cell": {"a": 5.738, "b": 5.754, "c": 9.916, "beta": 125.09}, "sites": [["Sr", "4e", 0.2568, 0.0283, 0.7508], ["Tm", "2a", 0, 0, 0], ["Ru", "2d", 0.5, 0, 0.5], ["O", "4e", 0.1979, 0.0135, 0.2642], ["O", "4e", 0.2677, 0.7055, 0.0346], ["O", "4e", 0.3321, 0.2313, 0.0355]], "relaxed_in": "r²SCAN", "starting_structure": "a calculated one from the Materials Project"}, "measured": ["The measured ordered moment of its Ru atoms is 1.5 μB, at 10 K, by neutron diffraction, on a powder (Doi et al., Journal of Materials Chemistry, 2003).", "The measured ordered moment of its Tm atoms is 1.4 μB, at 10 K, by neutron diffraction, on a powder (Doi et al., Journal of Materials Chemistry, 2003). The calculation holds the 4f electrons of Tm in the core, and so leaves out their moments. The order that was measured isn't listed here, so this moment says nothing for or against the calculated order.", "An ordered moment that is measured by neutrons includes the orbital part, and in an antiferromagnet is lowered by zero-point fluctuations of the spins, while a calculated one is the spin within a sphere."], "ground_state": {"method": "r²SCAN", "program": "our DFT code", "energy_above_hull_meV_per_atom": 0}, "notes_on_the_results": {"notes": ["By their coarse meshes of k-points, the list's energies can be several meV off.", "With no atom moved, an order that alternates from cell to cell lies 0.9 meV per Ru lower than the order that the search found.", "Spins are opposed in 2/3 of the Ru–Ru pairs at 5.74 Å and in none at 8.12 Å. The spins form alternating (001) layers, 4.1 Å apart.", "This is the lowest state found from nine collinear starts. The list's distances and energies, per Ru, are from rougher runs with fewer k-points, on the structure relaxed from parallel spins. With the full k-points, and relaxed only where that promised a gain, this state lies 41 meV per Ru below parallel spins. Relaxing this order promised next to no gain, so its structure is the one to which the parallel start relaxed. The list leaves out the state without moments, which lies at +965.", "Without a U, the gap in r²SCAN of a compound with moments on an open d shell can be several times too narrow.", "The ground state leaves out spin–orbit coupling, which is strong on Ru, and can change or remove the moments, and with them the order and any gap."]}}